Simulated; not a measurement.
{"formula": "CaTiPt2Ga2", "space_group": "P-3m1", "property": "plasma frequency and Fermi velocity", "method": {"name": "r²SCAN", "program": "The DFT code and BoltzTraP2 26.3.1", "known_error": "In our tests on 28 metals, its plasma frequencies missed the measured ones by 13% in the median and were mostly too high, most of all in the magnets Fe and FeSn, at 1.7 and 2.6 times the measured."}, "notes": ["BoltzTraP2 interpolated the bands from 1585 irreducible k-points. The sums over the Fermi surface are at 300 K, without spin–orbit coupling. The plasma frequency is Drude's, unscreened. All electrons are taken to have one mean free path λ, which isn't calculated. Correlations that make electrons heavier are left out."], "values": {"plasma_frequency_eV": 4.43, "rms_fermi_velocity_1e5_m_per_s": 5.12, "resistivity_times_mean_free_path_1e-16_ohm_m2": 14.2, "lowest_plasma_frequency_eV": 3.82, "highest_plasma_frequency_eV": 4.71, "resistivity_times_mean_free_path_along_best_axis_1e-16_ohm_m2": 13.4, "resistivity_times_mean_free_path_along_worst_axis_1e-16_ohm_m2": 16.0}, "structure": {"cell": {"a": 4.335, "c": 6.819}, "sites": [["Ca", "1a", 0, 0, 0], ["Ti", "1b", 0, 0, 0.5], ["Pt", "2d", "1/3", "2/3", 0.3095], ["Ga", "2d", "1/3", "2/3", 0.7027]], "relaxed_in": "r²SCAN", "starting_structure": "a calculated one from the Alexandria database"}, "ground_state": {"method": "r²SCAN", "program": "dft", "energy_above_hull_meV_per_atom": 17, "magnetic_order": "none"}, "notes_on_the_results": {"notes": ["The plasma frequency is 4.71 eV in the ab plane and 3.82 along c, with a root mean square of 4.43. On their own k-mesh, these sums have 0.53 states per eV and atom at the Fermi level.", "The resistivity times λ is 13.4 × 10⁻¹⁶ Ω m² in the ab plane and 16.0 along c, with a harmonic mean of 14.2."]}, "run_times": {"this_property": ["r²SCAN single point with band energies, 2 runs (6 atoms, 450 k-points): 15 s (bands at 82 k-points) and 24 s (bands at 238 k-points) on 4 vCPUs (AMD EPYC).", "r²SCAN single point with band energies, 5 runs (6 atoms, 450 k-points): from 10 s (bands at 320 k-points) to 17 s (bands at 1,585 k-points) on 16 vCPUs (AMD EPYC), summing to 63 s.", "BoltzTraP2, band interpolation and Boltzmann transport, 4 runs (6 atoms, 5 bands): from 7 s (572 irreducible k-points) to 22 s (1,585 irreducible k-points) on 4 vCPUs (AMD EPYC), summing to 46 s.", "Together these used 22 vCPU-minutes."]}}